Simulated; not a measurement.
{"formula": "RhTe", "space_group": "P6_3/mmc", "property": "dilute substitutional solute", "of": {"solute": "Mn"}, "method": {"name": "r²SCAN supercell, relaxed in a fixed cell and corrected for its strain", "program": "dft", "known_error": "In pure non-magnetic metals, plain r²SCAN missed 22 measured heats of solution by 0.13 eV on average and up to 0.5, 32 changes of volume by 0.6 Å³ and up to 3.8, with transition metals' the worst, and 18 bindings with a vacancy by 0.07 eV and up to 0.2, and all three heats at saturation were 0.3 to 0.7 eV too high; no compound was checked."}, "notes": ["One atom of Mn took the place of one of Te or Rh in a supercell of 48 atoms that repeats every 9.9 Å, and the atoms were relaxed in the fixed cell. Each of two unlike sites was calculated.", "The values leave out spin–orbit coupling.", "The remaining notes are on the crystal's structure and ground state.", "A real form can lie above another if it is made at high pressure or temperature. DFT can also misrank two forms, as r²SCAN puts rutile above anatase, and hcp Co above bcc."], "values": {"replaces": "Te", "heat_of_solution_from_its_element_eV": -0.52, "chemical_potential_of_the_replaced_atom_for_that_heat_from_its_element_eV": -0.73, "heat_of_solution_at_saturation_eV": 0.36, "change_of_volume_Å3_per_solute_atom": -7.9, "solute_moment_μB": 4.2}, "structure": {"cell": {"a": 4.021, "c": 5.708}, "sites": [["Rh", "2a", 0, 0, 0], ["Te", "2c", "1/3", "2/3", 0.25]], "relaxed_in": "r²SCAN", "starting_structure": "a measured one from the Crystallography Open Database"}, "ground_state": {"method": "r²SCAN", "program": "dft", "energy_above_hull_meV_per_atom": 54, "magnetic_order": "none"}, "notes_on_the_results": {"notes": ["Its heat of solution on Te is −0.52 eV, counted from antiferromagnetic δ-Mn (space group Im-3m, lower in r²SCAN than its usual form), so dissolving it gives off heat. By these energies the host lies above a mixture of other phases, and so can't grow in equilibrium. The conditions that those would set stand in for its growth, with a chemical potential, counted from the element at 0 K, of −0.73 eV for Te. The heat would be −0.12 eV on Rh. At saturation the heat on Te is 0.36 eV, with chemical potentials, counted from the elements at 0 K, of −0.88 eV for Mn and −0.73 eV for Te, in equilibrium with solid Rh₃Te₂ from Alexandria, solid Rh₃Te₄ from the Materials Project and solid MnRh₇ (structure by analogy). That heat depends on how stable solid Rh₃Te₂ and solid MnRh₇ really are, for which only a predicted structure was used. The higher the heat at saturation, the less dissolves. The host lies 35 meV per atom above its competing phases of other formulas, and is taken as level with them for the chemical potentials, which is a convention: setting them by the host and some of those phases could move a heat by many times that much.", "With the Mn on Te, relaxing moves the nearest atoms: 6 Rh by 0.03 Å inwards. The Mn stays on the site, and as nearest neighbours has 6 Rh at 2.69 Å. By the cell's stress and the host's bulk modulus, each atom of Mn would shrink the crystal by 7.9 Å³, or 40% of a mean atom's volume. For the fixed cell's strain, 0.02 eV has been taken off its energy there. The Mn has a moment of 4.21 μB. A real solute's may fluctuate or be screened, which this calculation can't show, and its size and heat depend on it. The cell has a net moment of 4.36 μB, along the solute's.", "On Rh the Mn would change the volume by +5.8 Å³, has a moment of 4.03 μB, and has 2 Rh at 2.72 Å and 6 Te at 2.81 Å.", "No site between the atoms was calculated. Each cell was relaxed again after the Mn had been pushed 0.3 Å off its place, so that no symmetry could hold it. That gained no more than 0.02 eV. A lower form may still have been missed. Zero-point motion and the entropy of vibrations are left out.", "The remaining notes are on the crystal's structure and ground state.", "The crystal lies 54 meV per atom above another structure of this formula, one built by analogy with a form of Rh₂SnTe, in space group P2_1/c."]}, "run_times": {"this_property": ["Choice of a supercell: 4 s on 16 vCPUs (AMD EPYC).", "r²SCAN single point, 7 runs: from 20 s (48 atoms, 3×3×3 k-mesh, spin-polarised) to 5.1 min (48 atoms, 175 k-points, spin-polarised) on 16 vCPUs, summing to 10 min.", "r²SCAN relaxation in a fixed cell, 8 runs (48 atoms, 3×3×3 k-mesh): from 15 s (4 steps) to 3.7 min (spin-polarised, 5 steps) on 16 vCPUs, summing to 12 min.", "Together these used 5.8 vCPU-hours.", "Its runs, timed or not, include those on the perfect crystal, but not any shared ones behind its elements' energies and its competing phases."]}}